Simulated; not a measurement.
{"formula": "Al4B6O15", "space_group": "R3", "property": "dielectric response", "method": {"name": "r²SCAN perturbation theory, at 0 K", "program": "dft", "known_error": "In our tests against measurements, in r²SCAN, electronic permittivities of main-group and closed-shell compounds were typically 4% too high (65 crystals), and static ones under 20 were 4% off (85, mostly measured at room temperature)."}, "notes": ["The indices and the reflectance, at normal incidence, hold well below the gap and above the vibrations, and the polarisability is by Clausius and Mossotti's relation. A single permittivity is a mean over directions, and the single index and the reflectance follow from the mean electronic permittivity. The principal indices are listed lowest first, and the birefringence is their spread.", "Tensors have x along a and y in the plane of a and b, and a Born tensor is that of the atom at its site's listed position, with a row for each direction of the field. An element's sites are numbered in the structure's order.", "The listed frequencies are harmonic, at Γ and transverse, with each degenerate set given once. Stability away from Γ wasn't calculated.", "The static permittivity is for a cell that keeps its shape, so it leaves out any part from a piezoelectric strain.", "The remaining notes are on the crystal's structure and ground state.", "The gap in r²SCAN is typically 20 to 30% too narrow, by our tests."], "structure": {"cell": {"a": 11.439, "c": 6.48}, "sites": [["Al", "3a", 0, 0, 0], ["Al", "9b", 0.0242, 0.7674, 0.0578], ["B", "9b", 0.185, 0.0421, 0.3135], ["B", "9b", 0.1968, 0.1355, 0.6579], ["O", "9b", 0.0578, 0.155, 0.1804], ["O", "9b", 0.0702, 0.6844, 0.2594], ["O", "9b", 0.1549, 0.1176, 0.8593], ["O", "9b", 0.1622, 0.0274, 0.5254], ["O", "9b", 0.1748, 0.798, 0.8999]], "relaxed_in": "r²SCAN", "starting_structure": "a calculated one from the Materials Project"}, "values": {"static_permittivity": 5.46, "electronic_permittivity": 2.58, "ionic_permittivity": 2.88, "refractive_index": 1.61, "principal_refractive_indices": [1.587, 1.587, 1.647], "birefringence": 0.06, "reflectance_below_the_gap": 0.054, "electronic_polarisability_Å3_per_formula_unit": 20.2, "static_permittivity_tensor": [[5.19, 0, 0], [0, 5.19, 0], [0, 0, 6.01]], "electronic_permittivity_tensor": [[2.52, 0, 0], [0, 2.52, 0], [0, 0, 2.71]], "born_charges_e": [{"site": "Al1", "mean": 3.0, "tensor": [[2.87, -0.15, 0], [0.15, 2.87, 0], [0, 0, 3.27]]}, {"site": "Al2", "mean": 3.03, "tensor": [[2.93, -0.25, -0.15], [-0.41, 3.07, 0.33], [0, -0.01, 3.1]]}, {"site": "B1", "mean": 2.23, "tensor": [[1.35, 0.56, 0.03], [0.69, 2.57, 0.4], [0.02, 0.16, 2.78]]}, {"site": "B2", "mean": 2.25, "tensor": [[1.28, 0.35, -0.52], [0.24, 2.58, 0.03], [-0.49, 0.35, 2.9]]}, {"site": "O1", "mean": -1.8, "tensor": [[-2.15, -0.16, 0.7], [-0.41, -1.48, 0.15], [0.63, -0.03, -1.78]]}, {"site": "O2", "mean": -1.71, "tensor": [[-2.34, -0.42, -0.26], [-0.19, -1.2, 0.11], [-0.18, 0.22, -1.58]]}, {"site": "O3", "mean": -1.75, "tensor": [[-1.17, -0.29, 0.44], [-0.33, -1.55, 0.15], [0.45, 0, -2.54]]}, {"site": "O4", "mean": -1.55, "tensor": [[-0.75, -0.05, 0.21], [-0.09, -1.51, -0.45], [0.25, -0.47, -2.4]]}, {"site": "O5", "mean": -1.7, "tensor": [[-2.33, -0.18, -0.18], [-0.05, -1.2, -0.19], [-0.16, -0.25, -1.56]]}], "infrared_active_frequencies_cm-1": [172, 180, 233, 236, 269, 280, 292, 319, 323, 332, 346, 355, 356, 395, 402, 427, 435, 440, 466, 472, 499, 525, 542, 551, 560, 593, 618, 618, 663, 671, 693, 715, 718, 749, 757, 761, 909, 915, 1010, 1044, 1232, 1235, 1266, 1290, 1335, 1378, 1382, 1420], "permittivity_that_each_adds": [0.01, 0.01, 0.06, 0.01, 0.01, 0.0, 0.02, 0.01, 0.02, 0.07, 0.01, 0.07, 0.02, 0.19, 0.01, 0.04, 0.01, 0.05, 0.44, 0.22, 0.0, 0.08, 0.26, 0.03, 0.05, 0.09, 0.04, 0.0, 0.0, 0.12, 0.11, 0.09, 0.08, 0.01, 0.07, 0.01, 0.0, 0.0, 0.05, 0.0, 0.03, 0.16, 0.06, 0.11, 0.04, 0.07, 0.01, 0.02], "other_optical_frequencies_cm-1": [], "highest_polar_longitudinal_frequency_cm-1": 1499}, "ground_state": {"method": "r²SCAN", "program": "dft", "energy_above_hull_meV_per_atom": 0, "magnetic_order": "none"}, "notes_on_the_results": {"notes": ["Of the 2.88 that the ions add to the mean permittivity, 0.44 comes from the vibration at 466 cm⁻¹ (kinetic energy 52% O and 39% Al) and 0.26 from that at 542 cm⁻¹ (66% O and 27% Al). The lowest vibration that adds 0.1 or more is at 395 cm⁻¹ (67% O and 29% Al), and adds 0.19. The polar vibrations' mean frequency, weighted by what each adds and taken over inverse squares, is 530 cm⁻¹. That leaves out those under 292 cm⁻¹, which together add only 0.09.", "The lowest optical vibration's kinetic energy is 80% O and 15% B, and the highest one's 69% B and 30% O."]}, "run_times": {"this_property": ["r²SCAN DFPT Γ-point phonons, permittivity and Born charges with their ground state (25 atoms, 54 k-points): 11 min on 16 vCPUs (Intel Xeon)."]}}